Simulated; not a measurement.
{"formula": "CaLaPt", "space_group": "P4/mmm", "property": "Bader charges", "method": {"name": "r²SCAN, with Bader's analysis of the density", "program": "our DFT code", "known_error": "In our tests on over 100 crystals, our DFT code's and VASP's mean charges of an element differed by 0.01 e in the median, and by about 0.3 e at most, in perchlorates, where our DFT code's match a calculation with all the electrons."}, "notes": ["A Bader charge is not an oxidation state: in a salt it's usually smaller, and in an alloy it also counts how the atoms share the space.", "Our own script averages the atoms' charges, and gives any maximum of the density on a bond between two like atoms of a non-metal or metalloid to those atoms.", "Electrons between the atoms, as in an electride, count as an atom's unless the density has a maximum there.", "The values leave out spin–orbit coupling."], "values": {"mean_charges_e": {"Ca": 1.11, "La": 1.21, "Pt": -2.32}, "mean_basin_volumes_Å3": {"Ca": 23.5, "La": 30.7, "Pt": 45.7}}, "structure": {"cell": {"a": 4.133, "c": 5.846}, "sites": [["Ca", "1a", 0, 0, 0], ["La", "1d", 0.5, 0.5, 0.5], ["Pt", "1b", 0, 0, 0.5]], "relaxed_in": "r²SCAN", "starting_structure": "a calculated one from the Alexandria database"}, "ground_state": {"method": "r²SCAN", "program": "our DFT code", "energy_above_hull_meV_per_atom": 8, "magnetic_order": "none"}, "run_times": {"this_property": ["Our DFT code, r²SCAN single point with Bader charges (3 atoms, 2,048 k-points): 16 s on 4 vCPUs (AMD EPYC)."]}}